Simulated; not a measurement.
{"formula": "RbNiFeF6", "space_group": "P312", "property": "electric field gradients and quadrupole couplings", "method": {"name": "r²SCAN+U (U = 2.4 eV on Ni and 2.5 eV on Fe)", "program": "our DFT code", "known_error": "In our tests on 74 crystals, none a known magnet or with a U, 83 quadrupole couplings lay typically 10% from the measured ones, but small ones can be far off, and in four salts with nearly degenerate d orbitals Fe's Mössbauer splittings were mostly 1.6 to 3 times too large."}, "notes": ["The gradients are for atoms at rest. Vzz is the tensor's principal value of largest size. A coupling is the size of eQVzz/h, for the isotope's tabulated quadrupole moment Q (Stone, IAEA, INDC(NDS)-0833, 2021).", "The gradient at Ni is less sure than the known error says. In our repeats of gradients over 0.3 × 10²¹ V/m² that passed our other checks, our DFT code's and VASP's sizes differed by over a quarter at 17 of 48 sites of Ni and 12 of 44 of Ir, against 4% of all others.", "The gradients are those of the magnetic state, whose order, uneven filling of the orbitals or slight distortion can give a site a gradient or an asymmetry that the structure's symmetry forbids. Where it makes a site's atoms differ, the largest is given. An NQR line leaves out the hyperfine field of that order, which would split it.", "The remaining notes are on the crystal's structure and ground state.", "In our tests on five chlorides and bromides, the gap in r²SCAN with a U was up to 1.5 eV too narrow. We have tested no fluoride, whose gap may be several eV too narrow.", "r²SCAN+U can choose the wrong magnetic order, or give one to a crystal that really has none."], "caution": "Some of these results are doubtful; see the notes after them.", "structure": {"cell": {"a": 5.294, "c": 6.086}, "sites": [["Rb", "1a", 0, 0, 0], ["Ni", "1d", "1/3", "2/3", 0.5], ["Fe", "1f", "2/3", "1/3", 0.5], ["F", "6l", 0.3834, 0.009, 0.6782]], "relaxed_in": "r²SCAN+U (U = 2.4 eV on Ni and 2.5 eV on Fe)", "starting_structure": "a calculated one from the Alexandria database"}, "values": {"sites": {"Rb": {"Vzz_1e21_V_per_m2": -5.09, "asymmetry": 0.0, "Vzz_axis": "along c", "isotope": "87Rb", "quadrupole_coupling_size_MHz": 16.4, "highest_NQR_line_MHz": 8.21}, "Ni": {"Vzz_1e21_V_per_m2": 0.73, "asymmetry": 0.0, "isotope": "61Ni", "quadrupole_coupling_size_MHz": 2.87, "highest_NQR_line_MHz": 1.43}, "Fe": {"Vzz_1e21_V_per_m2": 1.18, "asymmetry": 0.0}, "F": {"Vzz_1e21_V_per_m2": -5.94, "asymmetry": 0.94}}}, "ground_state": {"method": "r²SCAN+U", "program": "our DFT code", "energy_above_hull_meV_per_atom": 19, "magnetic_order": "ferrimagnetic", "kind_of_order_is_decided_in_this_method": false}, "notes_on_the_results": {"notes": ["Where the asymmetry is near 1, Vzz's sign and axis say little.", "The remaining notes are on the crystal's structure and ground state.", "The magnetic order is undecided, since the lowest states are too close to rank with confidence."]}, "run_times": {"this_property": ["Our DFT code, r²SCAN+U single point with electric field gradients (9 atoms, 294 k-points, spin-polarised): 64 s on 4 vCPUs (Intel Xeon)."]}}